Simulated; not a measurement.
{"formula": "Sb8Se9S3", "space_group": "P-1", "property": "Bader charges", "method": {"name": "r²SCAN+rVV10, with Bader's analysis of the density", "program": "our DFT code", "known_error": "In our tests on over 100 crystals, our DFT code's and VASP's mean charges of an element differed by 0.01 e in the median, and by about 0.3 e at most, in perchlorates, where our DFT code's match a calculation with all the electrons."}, "notes": ["Sites are numbered by element in the order of the structure's list, and are given only where an element's atoms differ by 0.05 e or more.", "A Bader charge is not an oxidation state: in a salt it's usually smaller, and in an alloy it also counts how the atoms share the space.", "Our own script averages the atoms' charges, and gives any maximum of the density on a bond between two like atoms of a non-metal or metalloid to those atoms.", "The values leave out spin–orbit coupling.", "The remaining notes are on the crystal's structure and ground state.", "Without spin–orbit coupling, a narrow gap in r²SCAN+rVV10 of a compound of Sb, Te, Hg or Tl can be too wide as well as too narrow."], "values": {"mean_charges_e": {"Sb": 1.08, "Se": -0.67, "S": -0.86}, "charges_of_unlike_sites_e": {"Sb1": 1.14, "Sb2": 1.11, "Sb3": 1.02, "Sb4": 1.04, "Sb5": 1.14, "Sb6": 1.03, "Sb7": 1.1, "Sb8": 1.05, "Se1": -0.65, "Se2": -0.69, "Se3": -0.7, "Se4": -0.64, "Se5": -0.64, "Se6": -0.69, "Se7": -0.7, "Se8": -0.68, "Se9": -0.64}, "mean_basin_volumes_Å3": {"Sb": 23.6, "Se": 30.4, "S": 27.2}}, "structure": {"cell": {"a": 7.898, "b": 11.54, "c": 12.559, "alpha": 90.37, "beta": 108.2, "gamma": 90.02}, "sites": [["Sb", "2i", 0.0493, 0.0288, 0.3581], ["Sb", "2i", 0.1053, 0.171, 0.9699], ["Sb", "2i", 0.1381, 0.6721, 0.5292], ["Sb", "2i", 0.1985, 0.5413, 0.1464], ["Sb", "2i", 0.3139, 0.4683, 0.8601], ["Sb", "2i", 0.3562, 0.3255, 0.4668], ["Sb", "2i", 0.3852, 0.8298, 0.0282], ["Sb", "2i", 0.4452, 0.9642, 0.6465], ["Se", "2i", 0.0241, 0.306, 0.7915], ["Se", "2i", 0.0596, 0.4459, 0.3689], ["Se", "2i", 0.098, 0.6306, 0.9469], ["Se", "2i", 0.2277, 0.8086, 0.7103], ["Se", "2i", 0.2669, 0.1867, 0.2876], ["Se", "2i", 0.3109, 0.0521, 0.8715], ["Se", "2i", 0.3503, 0.8682, 0.4486], ["Se", "2i", 0.4382, 0.5566, 0.6272], ["Se", "2i", 0.4806, 0.6962, 0.2111], ["S", "2i", 0.1478, 0.1194, 0.5452], ["S", "2i", 0.1834, 0.9383, 0.1169], ["S", "2i", 0.3996, 0.382, 0.0477]], "relaxed_in": "r²SCAN+rVV10", "starting_structure": "an ordered model of a disordered alloy, made by putting other elements into a structure from the Materials Project or the Crystallography Open Database and relaxing it with the learned potential PET-OMat"}, "ground_state": {"method": "r²SCAN+rVV10", "program": "our DFT code", "energy_above_hull_meV_per_atom": 3, "magnetic_order": "none"}, "run_times": {"this_property": ["Our DFT code, r²SCAN+rVV10 single point with Bader charges (40 atoms, 40 k-points): 78 s on 16 vCPUs (AMD EPYC)."]}}